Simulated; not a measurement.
{"formula": "MgRuSn", "space_group": "P4/nmm", "property": "orbital make-up of the electronic states", "method": {"name": "r²SCAN, with Löwdin's projections of the states", "program": "our DFT code", "known_error": "In our tests on 61 crystals, our DFT code and VASP agreed within 0.05 eV on a centre and 1 point on a share nine times in ten, but another choice of orbitals often changes a share by 10 to 60% of itself, and typically moves a centre by 0.1 eV, or by 0.3 for an early metal's d and 0.7 for a metal's p."}, "notes": ["Our DFT code projects the states on free atoms' orbitals, made orthogonal by Löwdin's method, and our own script averages over energy, so counts and shares are approximate.", "A shell's centre is the mean energy of the middle 80% of its filled states, over all its element's atoms, and its marks are the means around their 10% and 90% points. Its count includes its share of the bonds, so a formally empty shell has one too.", "Energies are from the Fermi level, and states are counted down to −12 eV, or −17 for Sn 5s and Sn 5p. A shell may have gaps between its marks, so its centre is a mean and needn't be a level. Weight in a distant band can pull a mark far out, and the centre too.", "Densities of states are of both spins, and are converged to about 5%, except beside narrow peaks and in dips. Those at the Fermi level are averaged over about 0.1 eV, so beside a steep edge they take in its tail.", "The rest of the states lies in shells that aren't named, such as most elements' outer s, or in no orbital, as between the atoms. Most metals' empty p shells aren't projected on, so their neighbours' counts and shares take in part of that weight.", "These states are calculated without spin–orbit coupling, which would split Sn 5p."], "values": {"filled_shells": {"Ru 4d": {"electrons_per_atom": 7.8, "centre_eV": -1.74, "lower_mark_eV": -3.8, "upper_mark_eV": -0.4}, "Sn 5s": {"electrons_per_atom": 1.5, "centre_eV": -7.39, "lower_mark_eV": -8.7, "upper_mark_eV": -2.6}, "Sn 5p": {"electrons_per_atom": 3.1, "centre_eV": -2.68, "lower_mark_eV": -4.6, "upper_mark_eV": -0.7}}, "states_at_the_fermi_level_per_eV_per_atom": 0.41, "mean_states_per_eV_per_atom_in_ranges_from_the_fermi_level": {"−1.5 to 0 eV": 1.04, "−0.3 to 0 eV": 0.62, "0 to 0.3 eV": 0.27, "0 to 1.5 eV": 0.33}, "shares_at_the_fermi_level_percent": {"Ru 4d": 68, "Sn 5p": 21, "Sn 5s": 4, "the rest": 7}, "states_at_the_fermi_level_per_eV_per_atom_of_its_element": {"Ru 4d": 0.85, "Sn 5s": 0.047, "Sn 5p": 0.26}}, "structure": {"origin_choice": 2, "cell": {"a": 4.362, "c": 6.27}, "sites": [["Mg", "2c", 0.25, 0.25, 0.2772], ["Ru", "2a", 0.75, 0.25, 0], ["Sn", "2c", 0.25, 0.25, 0.7553]], "relaxed_in": "r²SCAN", "starting_structure": "a calculated one from the Open Quantum Materials Database"}, "ground_state": {"method": "r²SCAN", "program": "our DFT code", "energy_above_hull_meV_per_atom": 0, "magnetic_order": "none"}, "notes_on_the_results": {"notes": ["Within 1.5 eV of the Fermi level the density of states, per eV and atom and averaged over about 0.1 eV, is highest (1.69) at −0.75 eV. It stays above half of that from −1.13 to −0.28 eV. Within 1.5 eV of the Fermi level it is lowest (0.18) at +0.35 eV."]}, "run_times": {"this_property": ["Our DFT code, r²SCAN single point with density of states (6 atoms, 384 k-points, 2,475-point k-mesh for the density of states): 28 s on 4 vCPUs (AMD EPYC)."]}}